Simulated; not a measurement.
{"formula": "Na2CaMnF6", "space_group": "R3", "property": "effective masses", "method": {"name": "r²SCAN+U without spin–orbit coupling or phonons, as the bare bands' conductivity masses, averaged over each edge's carriers at 300 K", "program": "The DFT code and BoltzTraP2 26.3.1"}, "notes": ["A carrier's mass is the harmonic mean over directions.", "The distance to the next band is the least at one k-point, among the states within 0.1 eV of the edge.", "A density-of-states mass is that of one band with both spins which would hold as many carriers.", "The moments are held in their order, which a real crystal may have lost at 300 K. Another order, even of nearly the same energy, can halve or double a heavy mass.", "These masses can depend strongly on the U, and with the same U two codes differed by a quarter in one of our tests. Real carriers in such a crystal may hop as small polarons, which are left out.", "Coordinates of k are in the reciprocal axes of the conventional cell.", "The remaining notes are on the crystal's structure and ground state.", "In our tests on five chlorides and bromides, the gap in r²SCAN with a U was up to 1.5 eV too narrow. We have tested no fluoride, whose gap may be several eV too narrow.", "r²SCAN+U can choose the wrong magnetic order, or give one to a crystal that really has none."], "caution": "Some of these results are doubtful; see the notes after them.", "structure": {"cell": {"a": 5.67, "c": 14.85}, "sites": [["Na", "3a", 0, 0, 0], ["Na", "3a", 0, 0, 0.4981], ["Ca", "3a", 0, 0, 0.2119], ["Mn", "3a", 0, 0, 0.7095], ["F", "9b", 0.0477, 0.3476, 0.7775], ["F", "9b", 0.0542, 0.6836, 0.2812]], "relaxed_in": "r²SCAN+U (U = 1.7 eV on Mn)", "starting_structure": "a calculated one from the Alexandria database"}, "values": {"electron_mass_mₑ": 0.58, "electron_density_of_states_mass_mₑ": 0.36, "effective_density_of_conduction_states_at_300_K_per_cm3": 5.5e+18, "conduction_bottom_at": "Γ", "distance_to_the_next_conduction_band_of_its_spin_eV": 3.2, "distance_to_the_conduction_bottom_of_the_other_spin_eV": 0.38, "hole_mass_mₑ": 27, "hole_masses_by_direction_mₑ": {"in the ab plane": 29, "along c": 25}, "hole_density_of_states_mass_mₑ": 23, "effective_density_of_valence_states_at_300_K_per_cm3": 2.8e+21, "valence_top_at": "near k = (0, 0, 1.13)", "distance_to_the_next_valence_band_of_its_spin_eV": 0.0, "distance_to_the_valence_top_of_the_other_spin_eV": "over 3"}, "ground_state": {"method": "r²SCAN+U", "program": "dft", "energy_above_hull_meV_per_atom": 34, "magnetic_order": "ferromagnetic", "kind_of_order_is_decided_in_this_method": false}, "notes_on_the_results": {"notes": ["Holes, whose edge lies at a point near k = (0, 0, 1.13): 29.2 mₑ in the ab plane and 24.6 along c, with a harmonic mean of 27.5. Their density-of-states mass, that of one band with both spins which would hold as many carriers as all their valleys do, is 23.4 mₑ. At the edge's own wavevector, the next band of its spin lies 0.03 eV lower. Among the states within 0.1 eV of the edge, that vertical distance falls to zero. The other spin's edge lies about 3.04 eV lower.", "HSE06 puts the valence top at zone-boundary point k = (0.5, 0, 0.5), so the holes' masses may differ from these.", "The remaining notes are on the crystal's structure and ground state.", "The magnetic order is undecided, since the lowest states are too close to rank with confidence.", "The gap depends on the order: in r²SCAN+U and on the same k-points, another state, with opposed spins and no net moment, has a gap that is 0.21 eV wider."], "on_the_method": {"known_error": "We have no test on magnets or on bands as narrow as its holes', whose masses depend strongly on the functional and the U, and whose real carriers often hop as small polarons."}}, "run_times": {"this_property": ["r²SCAN+U single point with band energies, 6 runs (10 atoms, 392 k-points, spin-polarised): from 13 s (bands at 1 k-point) to 44 s (bands at 320 k-points) on 16 vCPUs (Intel Xeon), summing to 2.7 min.", "BoltzTraP2, band interpolation and Boltzmann transport (10 atoms, 4 bands, 282 irreducible k-points): 5 s on 4 vCPUs (AMD EPYC).", "Together these used 43 vCPU-minutes."]}}